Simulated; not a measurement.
{"formula": "LaNi3Al2", "space_group": "P6/mmm", "property": "relaxed structure and formation energy", "method": {"name": "r²SCAN", "program": "dft", "known_error": "On alloys and other crystals with few anions or none in our tests, it missed measured formation enthalpies by 0.05 eV per atom and volumes by 1.5% on average. Its competing phases and elements may have used any of our builds. Put on one zero, their energies agreed within 0.13 meV per atom in nine of ten, but about one magnetic run in fifty ended in another state."}, "notes": ["A learned potential took the relaxation's first steps, and DFT finished it. No distortion of lower symmetry was looked for, except any that an order of spins or orbitals brings, so the crystal may be unstable against one.", "The hull is built from a list of measured and predicted phases of these elements, in the same method. Most of those were relaxed by a learned potential and then loosely by DFT, which in a few left the potential's cell as it was.", "In our tests the cohesive energies of 22 transition metals missed by 0.4 eV per atom on average, and a compound carries its elements' errors in proportion.", "The states at the Fermi level are averaged over about 0.1 eV.", "The formation energy is relative to double hcp La, ferromagnetic fcc Ni and fcc Al.", "Our list of phases has no other structure of this formula, so none was compared."], "structure": {"cell": {"a": 5.357, "c": 3.775}, "sites": [["La", "1a", 0, 0, 0], ["Ni", "3g", 0.5, 0, 0.5], ["Al", "2c", "1/3", "2/3", 0]], "relaxed_in": "r²SCAN", "before_relaxation": {"source": "a calculated one from the Alexandria database", "space_group": "P6/mmm", "cell": {"a": 5.375, "c": 3.827}, "sites": [["La", "1a", 0, 0, 0], ["Ni", "3g", 0.5, 0, 0.5], ["Al", "2c", "1/3", "2/3", 0]]}}, "values": {"formation_energy_eV_per_atom": -0.511, "energy_above_hull_meV_per_atom": 47, "cohesive_energy_eV_per_atom": 4.69, "band_gap_eV": 0.0, "states_at_fermi_level_per_eV_per_atom": 0.54, "unenhanced_sommerfeld_coefficient_mJ_per_K2_per_mol_of_atoms": 1.26, "density_g_per_cm3": 6.53, "volume_Å3_per_atom": 15.64, "magnetic_order": "none", "dimensions_of_bonding": 3, "is_polar": false, "nearest_neighbours_Å": {"Ni–Al": 2.44, "La–Al": 3.09}, "neighbours": {"La": "6 Al at 3.09 Å, 12 Ni at 3.28 Å and 2 La at 3.78 Å", "Ni": "4 Al at 2.44 Å, 4 Ni at 2.68 Å and 4 La at 3.28 Å [icosahedron]", "Al": "6 Ni at 2.44 Å, 3 La at 3.09 Å and 3 Al at 3.09 Å"}, "lowest_mixture_of_other_formulas": [{"formula": "LaNi2Al", "space_group": "R-3m", "share_of_atoms": 0.667, "formation_energy_eV_per_atom": -0.5, "structure_is_from": "Alexandria"}, {"formula": "NiAl", "space_group": "Pm-3m", "share_of_atoms": 0.333, "formation_energy_eV_per_atom": -0.676, "structure_is_from": "the Materials Project"}], "energy_above_that_mixture_meV_per_atom": 47}, "notes_on_the_results": {"notes": ["The relaxed crystal is itself among the listed phases, one built by analogy with a form of PrNi₃Al₂.", "No lower state came from starting with parallel or opposed spins."]}, "run_times": {"relaxation_and_ground_state": ["The learned potential PET-OMat, first guess at the structure, which DFT may not use (6 atoms): 8 s on 4 vCPUs (AMD EPYC).", "r²SCAN single point, 12 runs: from 3 s (6 atoms, 432 k-points, light settings) to 13 s (12 atoms, 216 k-points, spin-polarised, light settings) on 4 vCPUs (AMD EPYC), summing to 1.8 min.", "r²SCAN single point, 2 runs (12 atoms, spin-polarised, light settings): 8 s (245 k-points) and 13 s (240 k-points) on 16 vCPUs (AMD EPYC).", "r²SCAN relaxation, 2 runs (6 atoms, 4 steps): 6 s (490 k-points) and 15 s (1,053 k-points) on 4 vCPUs (AMD EPYC).", "r²SCAN single point with band energies (6 atoms, 704 k-points, bands at 185 k-points): 10 s on 4 vCPUs (AMD EPYC).", "Together these used 15 vCPU-minutes."]}}